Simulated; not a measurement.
{"material": "amorphous HfO₂", "defect": "S in place of Hf", "method": "These results are calculated by density functional theory, in the hybrid HSE06 unless a key names another functional. The film is modelled by 6 periodic cells, with no surface, which were chosen from 12 for a low energy and a wide gap. First the learned potential PET-MAD-S 1.6 quenched them from the melt at about 70 K/ps, with springs to keep hot anions from pairing. r²SCAN then aged each by keeping whichever of over 100 local disturbances lowered it, and r²SCAN+rVV10 relaxed it to zero stress. Plain r²SCAN then relaxed its atoms once more. Each site is a random Hf atom of a cell. The film only relaxes about the defect, and isn't melted or annealed with it, so an impurity that was there during growth may be bonded otherwise. Our plane-wave PAW DFT code relaxed each charge at fixed volume and spin, first in r²SCAN (500 eV) from distorted starts and from the neighbouring charges' structures, and then in HSE06 (450 eV) from the best of those, at Γ. Spin–orbit coupling and zero-point motion are left out. Charged cells have Kumagai and Oba's correction, and vertical levels that of Gake et al., both in our own code, with the film's dielectric constants from perturbation theory in r²SCAN, at Γ in one to three of its cells.", "known_error": "In our tests, mostly on vacancies, H and main-group guests in oxides and nitrides, a site's thermodynamic level in HSE06 moved by 0.05 eV in VASP at the same structures (root mean square), by 0.2 in a cell four times as large, and by 0.2 with 60% more starts, which moved a mean of six sites by 0.1. Most hardly moved, and a few by 1 eV or more. Those starts moved HSE06's vertical levels by 0.4 eV, and formation energies in both HSE06 and r²SCAN by 0.2, apart from two sites in Si₃N₄. Where we compared them, HSE06's gaps of such cells lay from about 1.5 eV under measured ones (SiO₂ and AlN) to about 1 over (Nb₂O₅), so whether a level near an edge is in a real film's gap isn't settled.", "check_against_measurements": "In HSE06, eleven vertical levels in amorphous oxides were 0.9 eV from measured absorption, photoemission and detrapping energies (root mean square), which misses our bar of 0.6, though an absorption also has the attraction that these leave out. The error in a change was 1.2 eV, against 2.1 for predicting none. HSE06's thermodynamic levels in two silicate glasses failed against redox potentials in melts: under 80% of pairs were in order, and changes were worse than predicting none. A melt compensates each charge and these cells don't, and the errors follow the defect's charge, by about 1 eV for each unit.", "definitions": "A level is the Fermi level at which two relaxed charges are equal in energy, whatever barrier lies between them. A vertical level keeps the atoms of its first charge, and has no attraction between electron and hole. Each method's edges are its own highest filled and lowest empty levels of the same cell with nothing added. They can be tail states, and they and the film's own traps can lie on the miscoordinated atoms that a fast quench leaves. U is the level at which a charge gains an electron less that at which it loses one. It is given only at sites where every carrier is on or beside the defect, and the spin on the S changes in both steps with no bond between anions made or broken, so its mean needn't be the difference of the mean levels. A carrier counts as spread if under about half of it lies in a sphere of 15 atoms' volume. So small a cell can't hold a shallow, hydrogen-like state. A state with no unpaired electron is spin-restricted. Each method has its own state of each charge, which is the lowest that it found, except that one with a spread carrier has to be 0.7 eV lower to count, and one with a carrier trapped elsewhere 0.5 eV. Charges that weren't tried can be lower, as the film itself can trap further carriers. A bond is any contact within 0.45 Å of the covalent radii's sum that no third atom bridges at over 80°. Formation energies have the Fermi level at the method's own valence edge, and exchange atoms with orthorhombic S₈ and hcp Hf. They leave out what the glass itself gained, where undoing the defect shows a gain. If the S held all the change, its formal valence would be the charge plus 4. An atom's spin or share is that in its Voronoi cell.", "charges_tried": ["+2", "+1", "0", "−1"], "site": "1 of 6", "place_angstrom": [0.51, 0.97, 2.54], "bonds_of_the_Hf_that_was_there_in_r2scan": "O at 2.00, O at 2.03, O at 2.08, O at 2.10, O at 2.11, O at 2.30 Å", "the_host_cells_atoms_by_number_of_bonds_in_r2scan": {"Hf": {"6": 14, "7": 14, "8": 8}, "O": {"2": 1, "3": 41, "4": 29, "5": 1}}, "structure_before_relaxing_made_from_the_r2scan_host": {"lattice_angstrom": [[10.566, 0.143, -0.157], [0.142, 10.863, -0.103], [-0.16, -0.101, 11.085]], "positions_angstrom": {"Hf1": [2.83, 9.88, 4.2], "Hf2": [1.1, 7.46, 5.82], "Hf3": [1.39, 3.92, 6.67], "Hf4": [3.85, 0.9, 6.82], "Hf5": [7.63, 8.93, 0.02], "Hf6": [5.43, 5.91, 0.82], "Hf7": [6.88, 2.79, 9.57], "Hf8": [0.2, 3.37, 9.79], "Hf9": [7.76, 5.95, 9.0], "Hf10": [4.7, 8.28, 9.58], "Hf11": [6.27, 1.46, 5.02], "Hf12": [2.4, 4.17, 1.29], "Hf13": [4.3, 10.54, 1.34], "Hf14": [9.91, 8.02, 3.05], "Hf15": [9.15, 10.54, 5.29], "Hf16": [3.37, 2.3, 9.87], "Hf17": [4.66, 7.24, 6.59], "Hf18": [7.89, 0.35, 2.36], "Hf19": [9.37, 0.56, 10.02], "Hf20": [6.86, 10.21, 8.13], "Hf21": [10.09, 8.23, 8.78], "Hf22": [8.76, 3.55, 6.16], "Hf23": [6.33, 8.5, 3.11], "Hf24": [0.06, 4.59, 3.46], "Hf25": [2.98, 2.38, 4.25], "Hf26": [1.3, 10.69, 7.79], "Hf27": [5.25, 2.62, 1.64], "Hf28": [8.43, 3.65, 1.19], "Hf29": [0.07, 6.25, 0.44], "Hf30": [7.87, 7.48, 5.91], "Hf31": [2.57, 5.91, 9.0], "Hf32": [5.49, 4.24, 6.86], "Hf33": [1.37, 9.25, 11.39], "Hf34": [6.95, 5.21, 3.91], "Hf35": [3.57, 5.76, 3.68], "O36": [3.37, 9.23, 10.92], "O37": [9.57, 8.49, 5.09], "O38": [4.22, 0.54, 4.81], "O39": [8.63, 4.25, 3.15], "O40": [2.27, 2.12, 6.36], "O41": [9.65, 5.28, 9.69], "O42": [1.65, 5.54, 2.61], "O43": [7.63, 1.1, 8.89], "O44": [7.4, 4.0, 7.93], "O45": [3.64, 5.94, 1.58], "O46": [0.39, 12.24, 8.94], "O47": [6.81, 3.52, 5.24], "O48": [5.11, 5.43, 5.17], "O49": [10.19, 3.73, 7.6], "O50": [8.99, 2.66, 10.37], "O51": [10.46, 3.65, 5.08], "O52": [4.62, 2.68, 5.79], "O53": [3.1, 7.26, 5.18], "O54": [4.35, 1.15, 11.2], "O55": [5.33, 8.9, 7.7], "O56": [0.48, 11.11, 0.58], "O57": [2.15, -0.59, 2.12], "O58": [1.9, 2.61, -0.04], "O59": [2.14, 3.74, 8.69], "O60": [1.23, 8.68, 4.12], "O61": [7.28, 10.46, 4.15], "O62": [7.04, 4.73, 10.56], "O63": [3.84, 1.41, 2.5], "O64": [6.16, 7.8, 1.01], "O65": [2.97, 0.69, 8.67], "O66": [1.38, 2.88, 2.81], "O67": [6.01, 9.84, 10.01], "O68": [10.43, 4.32, 0.96], "O69": [8.49, 10.78, 0.35], "O70": [8.93, 7.05, 7.67], "O71": [0.64, 8.7, 7.35], "O72": [0.51, 8.13, 1.46], "O73": [8.61, 9.6, 9.19], "O74": [5.5, 6.5, 3.01], "O75": [8.98, 7.48, 10.52], "O76": [10.68, 6.4, 4.44], "O77": [6.57, 1.85, 3.04], "O78": [4.28, 3.85, 0.23], "O79": [2.4, 4.37, 4.91], "O80": [1.57, 5.08, 10.73], "O81": [3.95, 5.31, 7.51], "O82": [3.97, 3.81, 2.96], "O83": [7.83, 7.12, 3.82], "O84": [8.25, 5.44, 5.61], "O85": [5.99, 8.08, 5.23], "O86": [9.84, 10.76, 3.3], "O87": [0.06, 11.17, 6.43], "O88": [6.11, -0.6, 1.78], "O89": [9.62, 6.34, 2.04], "O90": [6.39, 6.3, 7.3], "O91": [4.21, 6.37, 10.19], "O92": [3.28, 7.69, 8.19], "O93": [6.61, 7.43, 9.67], "O94": [6.91, 2.36, 0.45], "O95": [5.85, 0.65, 6.95], "O96": [9.22, 1.97, 2.02], "O97": [1.09, 7.4, 10.07], "O98": [8.2, 1.56, 5.74], "O99": [6.47, 4.42, 1.95], "O100": [8.0, 9.49, 6.66], "O101": [0.52, 9.84, 9.56], "O102": [8.29, 8.94, 2.13], "O103": [1.32, 5.94, 7.26], "O104": [1.69, 0.76, 4.18], "O105": [2.78, 10.13, 6.31], "O106": [4.37, 9.18, 3.05], "O107": [5.03, 2.86, 8.65], "S108": [0.51, 0.97, 2.54]}}, "gap_in_hse06_ev": 5.63, "gap_in_r2scan_ev": 4.49, "levels": [{"charges": "+2/+1", "above_valence_edge_in_hse06_ev": 3.9, "below_conduction_edge_in_hse06_ev": 1.73, "above_valence_edge_in_r2scan_ev": 2.81}, {"charges": "+1/0", "above_valence_edge_in_hse06_ev": 1.51, "below_conduction_edge_in_hse06_ev": 4.12, "above_valence_edge_in_r2scan_ev": 0.84}, {"charges": "0/−1", "above_valence_edge_in_hse06_ev": 3.61, "below_conduction_edge_in_hse06_ev": 2.02, "above_valence_edge_in_r2scan_ev": 2.66}, {"charges": "+2/0", "above_valence_edge_in_hse06_ev": 2.7, "below_conduction_edge_in_hse06_ev": 2.93, "above_valence_edge_in_r2scan_ev": 1.83}], "vertical_levels": [{"from_charge": "+1", "to_charge": "+2", "above_valence_edge_in_hse06_ev": 0.14, "below_conduction_edge_in_hse06_ev": 5.5}, {"from_charge": "+1", "to_charge": "0", "above_valence_edge_in_hse06_ev": 3.1, "below_conduction_edge_in_hse06_ev": 2.54}, {"from_charge": "0", "to_charge": "+1", "above_valence_edge_in_hse06_ev": 0.38, "below_conduction_edge_in_hse06_ev": 5.25}, {"from_charge": "−1", "to_charge": "0", "above_valence_edge_in_hse06_ev": 1.24, "below_conduction_edge_in_hse06_ev": 4.39}], "u_by_charge_in_hse06_ev": {"+1": -2.39, "0": 2.1}, "states_in_hse06": [{"charge": "+2", "unpaired_electrons": 0, "lowest_of_the_charges_tried_at_fermi_levels": "below 2.70 eV", "formation_energy_in_r2scan_ev": 6.43, "correction_included_in_hse06_ev": -0.24, "bonds_of_the_added_S": "O at 1.46, O at 1.47, O at 1.47, O at 1.52 Å", "unpaired_electrons_tried_in_either_method": [0], "starts": {"HSE06": 1, "r²SCAN": 10}, "largest_force_ev_per_angstrom": 0.035, "relaxed_positions_of_atoms_that_moved_over_0.15_angstrom": {"Hf1": [2.89, 9.67, 4.16], "Hf4": [3.7, 0.95, 6.66], "Hf7": [6.68, 2.71, 9.63], "Hf13": [4.49, 10.15, 1.36], "Hf14": [9.87, 7.84, 3.07], "Hf16": [3.42, 2.45, 9.74], "Hf18": [7.78, 0.65, 2.29], "Hf19": [9.22, 0.63, 9.96], "Hf21": [10.03, 8.29, 8.92], "Hf23": [6.46, 8.39, 3.18], "Hf25": [2.92, 2.53, 4.18], "Hf27": [5.35, 2.66, 1.49], "Hf28": [8.48, 4.07, 0.95], "Hf33": [1.44, 9.11, 11.5], "O36": [3.33, 9.34, 10.75], "O38": [3.75, 0.66, 4.57], "O39": [8.63, 4.07, 3.04], "O40": [2.18, 2.21, 6.15], "O41": [9.4, 5.17, 10.03], "O42": [1.54, 5.58, 2.49], "O49": [10.22, 3.86, 7.7], "O53": [3.15, 7.45, 5.08], "O54": [5.16, 1.75, 10.58], "O55": [5.45, 8.75, 7.76], "O56": [0.69, 11.0, 1.34], "O57": [2.52, -1.27, 2.18], "O61": [7.48, 10.64, 4.09], "O62": [6.86, 4.6, 10.54], "O63": [4.0, 1.21, 1.76], "O64": [5.7, 8.12, 0.94], "O65": [2.93, 0.83, 8.56], "O66": [1.52, 3.01, 2.87], "O68": [10.58, 4.18, 0.96], "O69": [8.76, 10.78, 0.46], "O70": [8.92, 7.02, 7.82], "O75": [9.08, 7.59, 10.62], "O77": [6.35, 1.9, 3.14], "O83": [7.92, 7.01, 3.91], "O86": [9.88, 10.42, 3.09], "O88": [6.35, -0.51, 1.67], "O89": [9.47, 6.14, 1.94], "O93": [6.61, 7.28, 9.93], "O94": [7.36, 2.32, 0.92], "O95": [5.67, 0.48, 6.8], "O96": [9.81, 1.77, 2.61], "O98": [8.21, 1.55, 5.89], "O99": [6.49, 4.57, 1.87], "O101": [0.43, 9.93, 9.85], "O102": [8.21, 8.62, 2.06], "O104": [1.25, 0.56, 3.74], "O106": [4.71, 9.35, 3.3], "O107": [4.99, 3.02, 8.42], "S108": [0.13, 0.46, 2.81]}}, {"charge": "+1", "unpaired_electrons": 1, "carriers": "on or beside the defect", "formation_energy_in_r2scan_ev": 9.23, "correction_included_in_hse06_ev": -0.17, "bonds_of_the_added_S": "O at 1.48, O at 1.53, O at 1.57, O at 2.05 Å", "atoms_with_most_spin": [{"atom": "S108", "spin": 0.36}, {"atom": "O96", "spin": 0.27, "from_the_added_atom_angstrom": 2.0, "bonds": "Hf at 2.02, S at 2.05, Hf at 2.07 Å"}, {"atom": "O104", "spin": 0.12, "from_the_added_atom_angstrom": 1.5, "bonds": "S at 1.53, Hf at 2.30, Hf at 2.32 Å"}], "other_minima": [{"uncorrected_energy_over_this_in_hse06_ev": 0.29, "unpaired_electrons": 1}], "unpaired_electrons_tried_in_either_method": [1], "starts": {"HSE06": 2, "r²SCAN": 19}, "largest_force_ev_per_angstrom": 0.022, "relaxed_positions_of_atoms_that_moved_over_0.15_angstrom": {"Hf1": [2.9, 9.69, 4.13], "Hf4": [3.71, 0.9, 6.69], "Hf19": [9.2, 0.64, 9.97], "Hf21": [10.05, 8.27, 8.91], "Hf25": [2.91, 2.42, 4.11], "Hf33": [1.43, 9.13, 11.5], "O38": [3.94, 0.56, 4.7], "O40": [2.18, 2.15, 6.15], "O53": [3.13, 7.43, 5.09], "O56": [0.64, 11.17, 1.4], "O57": [2.46, -1.07, 2.15], "O66": [1.44, 3.04, 2.83], "O69": [8.68, 10.72, 0.38], "O71": [0.63, 8.73, 7.51], "O86": [9.91, 10.91, 3.29], "O88": [6.19, -0.65, 1.65], "O95": [5.71, 0.56, 6.85], "O101": [0.43, 9.94, 9.88], "O104": [1.43, 0.66, 3.79], "O106": [4.61, 9.24, 3.17], "S108": [0.23, 0.85, 2.85]}}, {"charge": "0", "unpaired_electrons": 0, "carriers": "on or beside the defect", "lowest_of_the_charges_tried_at_fermi_levels": "above 2.70 eV and below 3.61 eV", "formation_energy_in_r2scan_ev": 10.08, "bonds_of_the_added_S": "O at 1.52, O at 1.56, O at 1.63 Å", "unpaired_electrons_tried_in_either_method": [0, 2], "starts": {"HSE06": 1, "r²SCAN": 22}, "largest_force_ev_per_angstrom": 0.013, "relaxed_positions_of_atoms_that_moved_over_0.15_angstrom": {"Hf1": [2.93, 9.69, 4.16], "Hf19": [9.2, 0.65, 9.99], "Hf21": [10.07, 8.29, 8.92], "Hf33": [1.42, 9.17, 11.56], "O38": [4.03, 0.56, 4.74], "O40": [2.2, 2.14, 6.16], "O53": [3.15, 7.42, 5.12], "O56": [0.67, 11.05, 1.48], "O57": [2.52, -1.16, 2.17], "O66": [1.52, 3.08, 2.87], "O69": [8.69, 10.69, 0.38], "O71": [0.65, 8.73, 7.52], "O77": [6.43, 1.74, 3.03], "O88": [6.22, -0.66, 1.65], "O96": [8.89, 1.96, 1.92], "O101": [0.44, 9.95, 9.88], "O104": [1.55, 0.55, 3.85], "O106": [4.66, 9.26, 3.21], "S108": [0.32, 0.83, 2.94]}}, {"charge": "−1", "unpaired_electrons": 1, "carriers": "on or beside the defect", "lowest_of_the_charges_tried_at_fermi_levels": "above 3.61 eV", "formation_energy_in_r2scan_ev": 12.73, "correction_included_in_hse06_ev": 0.34, "bonds_of_the_added_S": "O at 1.55, O at 1.57 Å", "atoms_with_most_spin": [{"atom": "S108", "spin": 0.61}, {"atom": "O56", "spin": 0.14, "from_the_added_atom_angstrom": 1.6, "bonds": "S at 1.55, Hf at 2.21, Hf at 2.24 Å"}], "unpaired_electrons_tried_in_either_method": [1], "starts": {"HSE06": 1, "r²SCAN": 24}, "largest_force_ev_per_angstrom": 0.048, "relaxed_positions_of_atoms_that_moved_over_0.15_angstrom": {"Hf1": [2.74, 10.02, 4.11], "Hf18": [7.89, 0.19, 2.4], "O42": [1.59, 5.67, 2.51], "O57": [2.25, -0.72, 2.03], "O64": [6.02, 7.83, 0.93], "O66": [1.48, 3.16, 2.86], "O86": [9.64, 10.39, 3.37], "O96": [9.36, 1.85, 1.96], "O102": [8.18, 8.83, 2.08], "S108": [0.26, 1.15, 2.04]}}]}